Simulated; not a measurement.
{"formula": "NaP15", "space_group": "P-1", "property": "surface energy and band edges", "of": {"face": "(1 -1 0)", "termination": "half a plane of P, with 2 P at 0.22 Å, 2 P at 0.47 Å, P at 0.70 Å, half a plane of P at 1.87 Å and 2 P at 2.04 Å beneath it as cut"}, "method": {"name": "r²SCAN+rVV10 on a slab, with HSE06 for the band edges that are marked so", "program": "dft", "known_error": "In our tests on ten faces, ionisation energies were on average 0.4 eV off in HSE06 and 0.8 in r²SCAN, and up to 1.1 and 1.7 too low (MgO), and seven faces' affinities 0.3 and 0.4 eV off on average, and up to 0.9 and 1.2; the surface energy is untested."}, "notes": ["The band edges are the crystal's own, and leave out the face's states in the gap.", "Layers, chains or molecules can stay where the learned potential left them, with forces under the limit, so the outer atoms' moves are unsure.", "The cut isn't flat, but goes round some atoms.", "The slab is bare and stoichiometric. A learned potential (PET-OMat) chose its cut and starting positions, from which r²SCAN+rVV10 relaxed it, with its middle held. A reconstruction may have been missed.", "The remaining notes are on the crystal's structure and ground state.", "The gap in r²SCAN+rVV10 is typically 20 to 30% too narrow, by our tests."], "structure": {"cell": {"a": 6.965, "b": 9.101, "c": 11.546, "alpha": 92.58, "beta": 100.03, "gamma": 106.96}, "sites": [["Na", "2i", 0.2109, 0.2113, 0.4985], ["P", "2i", 0.0122, 0.3392, 0.9037], ["P", "2i", 0.0221, 0.4446, 0.3361], ["P", "2i", 0.0193, 0.9013, 0.1614], ["P", "2i", 0.1073, 0.9133, 0.3515], ["P", "2i", 0.1054, 0.758, 0.7959], ["P", "2i", 0.2147, 0.5945, 0.2312], ["P", "2i", 0.2582, 0.4796, 0.6703], ["P", "2i", 0.2859, 0.8635, 0.6662], ["P", "2i", 0.3074, 0.9883, 0.0942], ["P", "2i", 0.3119, 0.4533, 0.8631], ["P", "2i", 0.3382, 0.6885, 0.9326], ["P", "2i", 0.3487, 0.8082, 0.3556], ["P", "2i", 0.3765, 0.2377, 0.1354], ["P", "2i", 0.4656, 0.0804, 0.7726], ["P", "2i", 0.4937, 0.7152, 0.6716]], "relaxed_in": "r²SCAN+rVV10", "starting_structure": "a calculated one from the Materials Project", "slab": {"atoms": 96, "thickness_A": 18.6, "surface_cell": {"a": 9.71, "b": 11.55, "gamma": 99.6}}}, "values": {"surface_energy_J_per_m2": 0.23, "ionisation_energy_eV": 5.92, "electron_affinity_eV": 4.38, "ionisation_energy_hse06_eV": 6.15, "electron_affinity_hse06_eV": 4.11, "gap_at_face_eV": 1.29, "filled_surface_states_above_valence_top_eV": 0.24, "tensile_surface_stress_averaged_over_directions_N_per_m": 0.0, "outer_atoms_move_out_from_slab_middle_A": {"P": 0.13}}, "ground_state": {"method": "r²SCAN+rVV10", "program": "dft", "energy_above_hull_meV_per_atom": 0, "magnetic_order": "none"}, "notes_on_the_results": {"notes": ["The cut breaks 3.6 Na–P (3.29 to 3.30 Å) bonds per nm², besides 1.8 Na–P (3.50 Å) contacts, for the two new faces together.", "Another cut of this face gives 0.23 J/m²."]}, "run_times": {"this_property": ["The learned potential PET-OMat, first guess at the structure, which DFT may not use (32 atoms): 10 s on 4 vCPUs (AMD EPYC).", "The learned potential PET-OMat, screening and relaxations of candidate slabs, 4 runs: from 2.7 min (at most 128 atoms, 1 face) to 8.4 min (at most 128 atoms, 15 faces) on 16 vCPUs (AMD EPYC), summing to 17 min.", "r²SCAN+rVV10 relaxation in a fixed cell, 8 runs (cell with vacuum): from 23 s (32 atoms, 6 k-points, 6 steps) to 64 s (96 atoms, 4 k-points, 6 steps) on 16 vCPUs, summing to 5.5 min.", "r²SCAN+rVV10 single point, 15 runs: from 8 s (32 atoms, 3×3×3 k-mesh) to 68 s (96 atoms, 6 k-points, cell with vacuum) on 16 vCPUs, summing to 6.5 min.", "r²SCAN+rVV10 single point with band energies, 6 runs: from 4 s (32 atoms, 18 k-points, bands at 1 k-point) to 2.5 min (96 atoms, 6 k-points, bands at 14 k-points, cell with vacuum) on 16 vCPUs, summing to 7.6 min.", "HSE06 single point with band energies (32 atoms, 18 k-points, bands at 4 k-points): 46 s on 32 vCPUs (AMD EPYC).", "HSE06 single point, 4 runs (cell with vacuum): from 19 s (32 atoms, 4 k-points) to 2.0 min (64 atoms, 4 k-points) on 16 vCPUs, summing to 5.1 min.", "Together these used 12 vCPU-hours.", "These runs were for 4 cuts of its faces together."]}}